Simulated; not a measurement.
{"formula": "NdScO3", "space_group": "Pnma", "property": "the elastic constants, and the bulk, shear and Young's moduli", "method": {"name": "small strains, starting from the crystal as relaxed in LAK", "program": "VASP 6.6.1", "run_in": "LAK", "as_run": ["VASP strained the relaxed crystal, in LAK."], "in_general": "The cell is strained slightly along each independent direction, its atoms are relaxed, and the elastic constants are read from the stresses, in the ground state's own method and magnetic order. The moduli are Hill's means for a dense polycrystal at 0 K. They say how a perfect crystal gives at first, and nothing of when it yields or breaks. Our DFT code, VASP or ABINIT gives the forces and stresses, and our own scripts fit the constants to them. Outside our DFT code they also relax the atoms, and they correct VASP's stress for its cutoff.", "caveats": ["Our PAW files hold the 4f electrons of Nd in the core, as those of a trivalent ion, so its 4f moments and levels are left out unless a method treats that shell by name."]}, "notes": ["VASP strained the relaxed crystal, in LAK."], "values": {"bulk_modulus_in_GPa": 170, "shear_modulus_in_GPa": 88, "Young's_modulus_in_GPa": 224}, "structure": {"cell": {"a": 5.838, "b": 8.092, "c": 5.622}, "sites": [["Nd", "4c", 0.054, 0.25, 0.4857], ["Sc", "4a", 0, 0, 0], ["O", "4c", 0.4598, 0.25, 0.6086], ["O", "8d", 0.1995, 0.5571, 0.6984]], "relaxed_in": "LAK", "starting_structure": "a measured one from the Crystallography Open Database"}, "notes_on_the_results": {"notes": ["Elastic constants in GPa (atoms relaxed under strains of about 1%, x along a and y in the plane of a and b): C₁₁ = 283, C₁₂ = 113, C₁₃ = 124, C₂₂ = 260, C₂₃ = 113, C₃₃ = 291, C₄₄ = 90.6, C₅₅ = 83.5, C₆₆ = 105.", "A polycrystal, by Hill's mean: bulk modulus 170 GPa, shear modulus 87.5 GPa, Young's modulus 224 GPa, Poisson's ratio 0.28."]}, "run_times": {"this_calculation": ["The learned potential PET-OMat, finite-difference Hessian to precondition DFT's relaxation, 7 runs (20 atoms): 11 to 13 s each on 4 vCPUs (AMD EPYC), summing to 86 s.", "VASP, LAK relaxation in a fixed cell for the elastic constants, 7 runs (20 atoms, 72 k-points): from 3.2 min (2 steps) to 12 min (5 steps) on 16 vCPUs, summing to 58 min.", "Together these used 16 vCPU-hours."]}}